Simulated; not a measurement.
{"formula": "Sr2B5O9(OH)·H2O", "space_group": "P1", "property": "a calculation that gave no result", "of": {"calculation": "the study of a defect", "settings": {"put": "Mn", "on": "Sr", "light": true}}, "method": {"name": "the study of a defect, for the crystal as relaxed in r²SCAN", "program": "VASP 6.6.1"}, "notes": ["The remaining notes are on the crystal's structure and ground state.", "The gap in r²SCAN is typically 20 to 30% too narrow, by our tests."], "structure": {"cell": {"a": 6.495, "b": 6.512, "c": 11.329, "alpha": 88.33, "beta": 86.12, "gamma": 61.37}, "sites": [["Sr", "1a", 0, 0, 0], ["Sr", "1a", 0.0033, 0.813, 0.4759], ["Sr", "1a", 0.4132, 0.9532, 0.6879], ["Sr", "1a", 0.4126, 0.4544, 0.1946], ["H", "1a", 0.925, 0.6468, 0.7259], ["H", "1a", 0.9633, 0.2597, 0.2273], ["H", "1a", 0.8685, 0.2076, 0.7617], ["H", "1a", 0.8976, 0.7481, 0.2353], ["H", "1a", 0.9232, 0.9395, 0.7349], ["H", "1a", 0.9198, 1.0316, 0.233], ["B", "1a", 0.3119, 0.3432, 0.9563], ["B", "1a", 0.353, 0.1617, 0.4163], ["B", "1a", 0.4028, 0.4138, 0.7477], ["B", "1a", 0.4158, 0.9181, 0.2393], ["B", "1a", 0.4949, 0.6029, 0.9089], ["B", "1a", 0.493, 0.4109, 0.5218], ["B", "1a", 0.5301, 0.9153, 0.0144], ["B", "1a", 0.5754, 0.7247, 0.4329], ["B", "1a", 0.8715, 0.5236, 0.9949], ["B", "1a", 0.9055, 0.3313, 0.4746], ["O", "1a", 0.0163, 0.7919, 0.2487], ["O", "1a", 0.0963, 0.3571, 0.0148], ["O", "1a", 0.1381, 0.1691, 0.4789], ["O", "1a", 0.3097, 0.3139, 0.8276], ["O", "1a", 0.3185, 0.5623, 0.9772], ["O", "1a", 0.3363, 0.1367, 0.2852], ["O", "1a", 0.3727, 0.372, 0.4266], ["O", "1a", 0.3987, 0.3584, 0.6333], ["O", "1a", 0.4004, 0.881, 0.1228], ["O", "1a", 0.4413, 0.8475, 0.9156], ["O", "1a", 0.441, 0.6571, 0.5192], ["O", "1a", 0.497, 0.5499, 0.7811], ["O", "1a", 0.5033, 0.7252, 0.3109], ["O", "1a", 0.5109, 0.1457, 0.0079], ["O", "1a", 0.5511, 0.9525, 0.4603], ["O", "1a", 0.7306, 0.4449, 0.9512], ["O", "1a", 0.7499, 0.2541, 0.5118], ["O", "1a", 0.7867, 0.7529, 0.0234], ["O", "1a", 0.8305, 0.5535, 0.4344], ["O", "1a", 0.8507, 0.2111, 0.2076], ["O", "1a", 0.8512, 0.7934, 0.6846], ["O", "1a", 0.9887, 0.0471, 0.7706]], "relaxed_in": "r²SCAN", "starting_structure": "a measured one from the Crystallography Open Database"}, "ground_state": {"method": "r²SCAN", "program": "our DFT code", "energy_above_hull_meV_per_atom": 0, "magnetic_order": "none"}, "notes_on_the_results": {"notes": ["Its levels aren't settled, since at a charge of +3 and +1 a run didn't finish or didn't settle."]}, "run_times": {"this_calculation": ["Our DFT code, r²SCAN single point (42 atoms, 24 k-points): 6 s on 16 vCPUs (AMD EPYC).", "Our DFT code, HSE06 single point with band energies (42 atoms, 18 k-points, bands at 2 k-points): 2.1 min on 16 vCPUs (AMD EPYC).", "Our DFT code, r²SCAN single point with band energies (42 atoms, 60 k-points, bands at 4 k-points): 10 s on 16 vCPUs (AMD EPYC).", "Our DFT code, r²SCAN DFPT Γ-point phonons, permittivity and Born charges with their ground state (42 atoms, 24 k-points, further k-points of its own for the field's response): 2.0 min on 16 vCPUs (AMD EPYC)."]}}